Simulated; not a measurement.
{"fragment": "BHF", "formula": "BHF", "face": "Rh(211)", "about": "Part of a network of reactions for the thermal atomic layer deposition of Rh on itself. The slab was cut from the crystal at rev-vdW-DF2's lattice (a = 3.811 Å), and is 8.4 Å thick, with its lowest 50% of atoms held. It has (111) terraces three atoms wide, between (100) steps. In rev-vdW-DF2's tests of this slab with Cl, CO and an adatom, a finer k-mesh than the energies' moved an energy of adsorption by up to 0.02 eV (1.3%), a wider cell (where the site was the same) by 0.006 eV (0.4%), and more held layers by 0.03 eV (1.7%), where the percentages are of those energies' mean size. The clean slab has no moment in rev-vdW-DF2, but r²SCAN+rVV10 has a magnetic state that is 2 meV an atom lower, which isn't used.", "method": "Plane-wave PAW DFT. rev-vdW-DF2 made the structures and vibrations, from starts that learned potentials proposed, and r²SCAN+rVV10, optB88-vdW and RPBE are single points on those structures. optB88-vdW is close kin to rev-vdW-DF2, so their agreement shows little, and RPBE has no dispersion, so it binds large fragments too weakly. A star marks what is adsorbed. Each fragment is alone in its cell on a clean face, where a film that grows is crowded and rough. Energies are electronic, with no zero-point energy unless they say so. The slab is Rh72, with its lowest 36 atoms held, in a cell of 1.07 nm² by 25 Å, with a dipole correction. Its k-mesh is 2×2 shifted for structures and 3×3 for energies, which are extrapolated from a Gaussian smearing of 0.2 eV. Each energy had a search for lower electronic states. rev-vdW-DF2's also tested for a magnet, and the other methods have spin only where it found one. Free molecules and solids were relaxed in rev-vdW-DF2 too, in cells and meshes of their own, and each method has one cutoff for them and the slab. Atoms count as bonded within 1.22 times the sum of their covalent radii plus 0.1 Å, and hollows of different stacking aren't told apart. Wavenumbers are with the slab held still, so by the reduced mass the stretch of a bond to one of its atoms is too low, by up to about half where that atom is much the lighter.", "search": "The learned potential PET-MAD relaxed 40 starts, which were made by docking it at random sites. It then tried 16 changes to the lowest. Another learned potential relaxed 96 more starts. DFT relaxed 3 of the proposed structures.", "known_errors": ["Against 9 binding energies of H, O and small molecules on Ru, Rh and Ir, derived from measurements, the mean absolute error was 0.33 eV (29% of the mean size) in rev-vdW-DF2, 0.49 (43%) in r²SCAN+rVV10, 0.33 (29%) in optB88-vdW and 0.29 (25%) in RPBE. In rev-vdW-DF2, all of them were too strong. RPBE's error is mostly that of NH₃ and two alkanes, which it binds too weakly or not at all. In rev-vdW-DF2, 7 differences between them of over 0.2 eV (0.61 on average) were 25% off, and 100% had the right sign. So rev-vdW-DF2 missed our pass mark (0.2 eV and 25%, with differences under 50% off and 85% right in sign). Trends between faces are barely tested. No measured case had a halogen, a precursor or a large ligand, or was on Mo or a compound.", "A random 75 early fragments were searched again, about three times as hard and from another seed. In rev-vdW-DF2 that found a state over 0.1 eV lower (3% of a mean formation energy) in 6 of them, by at most 0.8 eV. The larger ones among them had had about 50 to 65 starts on PET-MAD, where later ones have 112."], "first_starts_that_became_something_else_on_PET-MAD": {"BF* + H*": 39}, "formation_energy_eV": {"reaction": "BH3(g) + HF(g) → BHF* + 1.5 H2(g)", "rev-vdW-DF2": -2.44, "r²SCAN+rVV10": -2.58, "optB88-vdW": -2.44, "RPBE": -1.96, "range": "0.62 eV, 26% of their mean size (0.14 eV without RPBE)", "signs": "agree"}, "in_rev-vdW-DF2": {"bonded": "B to 2 Rh", "bonds_to_the_slab_Å": {"B1–Rh(s)": [2.17, 2.17]}, "own_bonds_Å": {"B1–H2": 1.22, "B1–F3": 1.35}, "bader_charge_e": 0.03, "bader_charges_e": {"B1": 1.39, "H2": -0.54, "F3": -0.82}, "work_function_eV": {"clean": 5.15, "with_it": 5.51}, "d_band_centre_of_the_bonded_atoms_when_clean_eV": -1.6, "largest_move_of_a_slab_atom_Å": 0.05, "wavenumbers_cm-1": "40 66 182 205 386 453 938 1126 2391", "structure_Å": "B1 0.00 0.00 1.58; H2 0.77 0.94 1.69; F3 -0.47 -0.57 2.71; Rh(s) -1.50 0.25 0.03; Rh(s) 0.54 -1.42 0.03"}, "doubts": ["Some of these results are doubtful; see the notes after them."], "notes_on_the_results": {"doubts": ["In DFT 2 of its 3 starts didn't stay whole, and the lowest of those became BF* + H*, so this minimum may be a high and short-lived one, whose energy is no guide to how strongly the face binds it."]}, "run_times": ["a search for a fragment's poses with the learned potential PET-MAD (75 atoms): 202 s on 16 vCPUs (AMD EPYC).", "relaxations with a learned potential, and not DFT (75 atoms): 27 s on one shared H100.", "rev-vdW-DF2 relaxation of a slab, 4 runs (72 to 75 atoms): 34 to 304 s each on 16 vCPUs (AMD EPYC, Intel Xeon).", "rev-vdW-DF2 single point on a slab, with a search for lower electronic states, 3 runs (72 to 75 atoms): 25 to 1,384 s each on 16 vCPUs (AMD EPYC, Intel Xeon).", "r²SCAN+rVV10 single point on a slab, with a search for lower electronic states, 2 runs (72 to 75 atoms): 122 to 155 s each on 16 vCPUs (AMD EPYC).", "optB88-vdW single point on a slab, with a search for lower electronic states, 2 runs (72 to 75 atoms): 38 to 161 s each on 16 vCPUs (AMD EPYC, Intel Xeon).", "RPBE single point on a slab, with a search for lower electronic states, 2 runs (72 to 75 atoms): 29 to 57 s each on 16 vCPUs (AMD EPYC).", "rev-vdW-DF2 force constants of an adsorbate by finite differences in the DFT code (75 atoms): 685 s on 16 vCPUs (Intel Xeon)."]}